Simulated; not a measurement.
{"formula": "Bi2Sn2O7", "space_group": "Fd-3m", "property": "electric field gradients and quadrupole couplings", "method": {"name": "r²SCAN", "program": "dft", "known_error": "In our tests on 74 crystals, 83 quadrupole couplings of various elements lay typically 10% from the measured ones, and within 25% four times in five, though small ones can be far off."}, "notes": ["The gradients are for atoms at rest. Vzz is the tensor's principal value of largest size. A coupling is the size of eQVzz/h, for the isotope's tabulated quadrupole moment Q (Stone, IAEA, INDC(NDS)-0833, 2021, and for Bi arXiv:2503.19488). A site's number counts its element's sites in the structure's order. The gradients are calculated with harder PAW data than usual, which can change the gradients at elements other than Bi by about a tenth.", "Spin–orbit coupling is left out, which can move the gradients at and beside Bi and Sn. In our tests it moved some heavy elements' by next to nothing, and Bi's in Bi₂Se₃ by over half.", "The remaining notes are on the crystal's structure and ground state.", "A real form can lie above another if it is made at high pressure or temperature. DFT can also misrank two forms, as r²SCAN puts rutile above anatase, and hcp Co above bcc.", "With spin–orbit coupling a gap in r²SCAN is usually too narrow, so it needn't be nearer the real one than the gap without."], "caution": "The crystal's structure or ground state is in some doubt; see the notes after the results.", "structure": {"origin_choice": 2, "cell": {"a": 10.625}, "sites": [["Bi", "16c", 0, 0, 0], ["Sn", "16d", 0.5, 0.5, 0.5], ["O", "8a", 0.125, 0.125, 0.125], ["O", "48f", 0.4191, 0.125, 0.125]], "relaxed_in": "r²SCAN", "starting_structure": "a calculated one from the Materials Project"}, "values": {"sites": {"Bi": {"Vzz_1e21_V_per_m2": -25.8, "asymmetry": 0.0, "Vzz_axis": "along ⟨111⟩ (towards a neighbouring O)", "isotope": "209Bi", "quadrupole_coupling_size_MHz": 263, "highest_NQR_line_MHz": 43.9}, "Sn": {"Vzz_1e21_V_per_m2": 6.92, "asymmetry": 0.0}, "O1": {"Vzz_1e21_V_per_m2": 0.0}, "O2": {"Vzz_1e21_V_per_m2": -4.88, "asymmetry": 0.55, "isotope": "17O", "quadrupole_coupling_size_MHz": 3.02, "highest_NQR_line_MHz": 0.86}}}, "ground_state": {"method": "r²SCAN", "program": "dft", "energy_above_hull_meV_per_atom": 22, "magnetic_order": "none"}, "notes_on_the_results": {"notes": ["By Löwdin's projections, Bi's p orbital along the axis of Vzz holds 0.53 electrons, and the two across it 0.50 each on average. These counts move charge from anions to cations, so they compare only between sites with like neighbours, and to about 0.03 electron. So small an imbalance says little about the gradient.", "The remaining notes are on the crystal's structure and ground state.", "The crystal lies 22 meV per atom above another structure of this formula, one from OQMD in space group Cc.", "Without spin–orbit coupling, a wide gap in r²SCAN of an oxide of Bi is typically within about 10% of the measured edge of absorption."]}, "run_times": {"this_property": ["r²SCAN single point with electric field gradients (22 atoms, 5×5×5 k-mesh, 800 eV cutoff): 32 s on 4 vCPUs (Intel Xeon).", "r²SCAN single point (22 atoms, 5×5×5 k-mesh): 12 s on 4 vCPUs (AMD EPYC).", "Together these used 2.9 vCPU-minutes."]}}